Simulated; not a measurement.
{"formula": "Cd2ZnS3", "space_group": "Imm2", "property": "orbital make-up of the electronic states", "method": {"name": "r²SCAN, with Löwdin's projections of the states", "program": "our DFT code", "known_error": "In our tests on 61 crystals, our DFT code and VASP agreed within 0.05 eV on a centre and 1 point on a share nine times in ten, but another choice of orbitals often changes a share by 10 to 60% of itself, and typically moves a centre by 0.1 eV, or by 0.3 for an early metal's d and 0.7 for a metal's p."}, "notes": ["Our DFT code projects the states on free atoms' orbitals, made orthogonal by Löwdin's method, and our own script averages over energy, so counts and shares are approximate.", "A shell's centre is the mean energy of the middle 80% of its filled states, over all its element's atoms, and its marks are the means around their 10% and 90% points. Its count includes its share of the bonds, so a formally empty shell has one too.", "In our tests against measurement (in arXiv:1505.05245 and arXiv:2007.11150), r²SCAN put the d states of Zn and Cd 1.6 to 3.2 eV too high.", "Energies are from the valence-band top, and states are counted down to −17 eV. A shell may have gaps between its marks, so its centre is a mean and needn't be a level. Weight in a distant band can pull a mark far out, and the centre too.", "The shares of the highest filled and the lowest empty state are means over any states that are degenerate with them. Those within 0.3 eV can differ, since a flatter band nearby can outweigh that state.", "The remaining notes are on the crystal's structure and ground state.", "The gap in r²SCAN is typically 20 to 30% too narrow, by our tests."], "caution": "Some of these results are doubtful; see the notes after them.", "structure": {"cell": {"a": 4.013, "b": 12.119, "c": 5.743}, "sites": [["Cd", "4d", 0, 0.3368, 0], ["Zn", "2a", 0, 0, 0.0013], ["S", "2b", 0, 0.5, 0.7219], ["S", "4d", 0, 0.1578, 0.7689]], "relaxed_in": "r²SCAN", "starting_structure": "a calculated one from the Alexandria database"}, "values": {"filled_shells": {"Cd 4d": {"electrons_per_atom": 10.0, "centre_eV": -7.65, "lower_mark_eV": -7.9, "upper_mark_eV": -7.1}, "Zn 3d": {"electrons_per_atom": 10.0, "centre_eV": -5.99, "lower_mark_eV": -6.2, "upper_mark_eV": -5.4}, "S 3p": {"electrons_per_atom": 5.2, "centre_eV": -2.19, "lower_mark_eV": -5.1, "upper_mark_eV": -0.7}}, "shares_within_0.3_eV_of_the_valence_band_top_percent": {"S 3p": 90, "Cd 4d": 5, "Zn 3d": 3, "the rest": 2}, "shares_within_0.3_eV_of_the_conduction_band_bottom_percent": {"S 3p": 8, "the rest": 92}, "shares_of_the_highest_filled_state_percent": {"S 3p": 91, "Cd 4d": 5, "Zn 3d": 3, "the rest": 1}, "shares_of_the_lowest_empty_state_percent": {"S 3p": 1, "the rest": 99}}, "ground_state": {"method": "r²SCAN", "program": "our DFT code", "energy_above_hull_meV_per_atom": 12, "magnetic_order": "none"}, "notes_on_the_results": {"notes": ["The rest of the states lies in shells that aren't named, such as most elements' outer s, or in no orbital, as between the atoms. At the conduction-band bottom it is so large that the named shells are a poor description. Most metals' empty p shells aren't projected on, so their neighbours' counts and shares take in part of that weight."]}, "run_times": {"this_property": ["Our DFT code, r²SCAN single point with density of states (6 atoms, 7×7×7 k-mesh, 15×15×15 k-mesh for the density of states): 23 s on 16 vCPUs (AMD EPYC)."]}}